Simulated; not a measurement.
{"formula": "GdC2", "space_group": "I4/mmm", "property": "formation and cohesive energy", "units": {"formation energy": "eV per atom", "cohesive energy": "eV per atom"}, "notes": ["These energies are for 0 K, without zero-point motion, and without spin–orbit coupling unless their method names it.", "The starting structure is a calculated one from the Materials Project, with 3 atoms in the primitive cell.", "Each ground state has the lowest of a few collinear magnetic orders, which needn't be the real crystal's.", "A method without structure_from relaxed the crystal itself. Its time sums all of its runs on this crystal, with any search of magnetic orders. A method with structure_from starts from that ground state, whose runs its time leaves out, and so does one with relaxed_again_from, which then relaxes the crystal by its own method. Runs on elements and free atoms, which many crystals share, are mostly left out too. Machines differ, so like runs' times can differ severalfold. K-points are counted before symmetry."], "calculated": {"learned potentials": [{"method": "MACE-MPA-0 (a learned potential that was trained on PBE), at its own relaxed structure and not DFT's", "program": "UPET 0.3.1; MACE 0.3.16; ASE 3.30", "values": {"formation energy": -0.183}, "vCPU_hours": 0.17, "longest_run": "The learned potentials MACE-MPA-0, PET-OMat and PET-OMATPES, relaxation in each (22 atoms): 30 s on 4 vCPUs (Intel Xeon)", "time_is_shared_with": ["PET-OMATPES", "PET-OMat"]}, {"method": "PET-OMat (a learned potential that was trained on PBE), at its own relaxed structure and not DFT's", "program": "UPET 0.3.1; MACE 0.3.16; ASE 3.30", "values": {"formation energy": -0.206}, "vCPU_hours": 0.17, "longest_run": "The learned potentials MACE-MPA-0, PET-OMat and PET-OMATPES, relaxation in each (22 atoms): 30 s on 4 vCPUs (Intel Xeon)", "time_is_shared_with": ["PET-OMATPES", "MACE-MPA-0"]}, {"method": "PET-OMATPES (a learned potential that was trained on r²SCAN), at its own relaxed structure and not DFT's", "program": "UPET 0.3.1; MACE 0.3.16; ASE 3.30", "values": {"formation energy": -0.314}, "vCPU_hours": 0.17, "longest_run": "The learned potentials MACE-MPA-0, PET-OMat and PET-OMATPES, relaxation in each (22 atoms): 30 s on 4 vCPUs (Intel Xeon)", "time_is_shared_with": ["PET-OMat", "MACE-MPA-0"]}], "the local density approximation": [{"method": "LDA", "program": "our DFT code", "notes": ["Its PAW files were made for PBE, and in tests two programs' LDA formation energies typically differed by 0.01 eV per atom, and by 0.02 in oxides."], "values": {"formation energy": -0.185}, "magnetic_order": "antiferromagnetic", "vCPU_hours": 0.18, "longest_run": "Our DFT code, LDA single point (6 atoms, 2,744 k-points, spin-polarised): 13 s on 4 vCPUs (AMD EPYC)", "notes_on_the_results": {"notes": ["Its formation energy is from hcp Gd (space group P6_3/mmc, antiferromagnetic in LDA, unlike the real metal) and graphite (space group P6_3/mmc)."]}}], "GGAs": [{"method": "BLYP", "program": "our DFT code", "values": {"formation energy": -0.296}, "magnetic_order": "antiferromagnetic", "vCPU_hours": 0.18, "longest_run": "Our DFT code, BLYP single point (6 atoms, 2,304 k-points, spin-polarised): 10 s on 4 vCPUs (AMD EPYC)", "notes_on_the_results": {"notes": ["Its formation energy is from hcp Gd (space group P6_3/mmc, antiferromagnetic in BLYP, unlike the real metal) and graphite (space group P6_3/mmc)."]}}, {"method": "PBE", "program": "VASP 6.6.1", "values": {"formation energy": -0.186}, "magnetic_order": "antiferromagnetic", "notes_on_the_results": {"notes": ["Its formation energy is from hcp Gd (space group P6_3/mmc, antiferromagnetic in PBE, unlike the real metal) and graphite (space group P6_3/mmc)."]}}, {"method": "PBE", "program": "our DFT code", "values": {"formation energy": -0.187}, "magnetic_order": "antiferromagnetic", "vCPU_hours": 0.14, "longest_run": "Our DFT code, PBE single point (6 atoms, 2,400 k-points, spin-polarised): 9 s on 4 vCPUs (AMD EPYC)", "notes_on_the_results": {"notes": ["Its formation energy is from hcp Gd (space group P6_3/mmc, antiferromagnetic in PBE, unlike the real metal) and graphite (space group P6_3/mmc)."]}}, {"method": "PBEsol", "program": "our DFT code", "values": {"formation energy": -0.189}, "magnetic_order": "antiferromagnetic", "vCPU_hours": 0.15, "longest_run": "Our DFT code, PBEsol single point (6 atoms, 2,744 k-points, spin-polarised): 11 s on 4 vCPUs (AMD EPYC)", "notes_on_the_results": {"notes": ["Its formation energy is from hcp Gd (space group P6_3/mmc, antiferromagnetic in PBEsol, unlike the real metal) and graphite (space group P6_3/mmc)."]}}, {"method": "PBEsol", "program": "VASP 6.6.1", "values": {"formation energy": -0.189}, "magnetic_order": "antiferromagnetic", "notes_on_the_results": {"notes": ["Its formation energy is from hcp Gd (space group P6_3/mmc, antiferromagnetic in PBEsol, unlike the real metal) and graphite (space group P6_3/mmc)."]}}, {"method": "revPBE", "program": "our DFT code", "values": {"formation energy": -0.174}, "magnetic_order": "antiferromagnetic", "vCPU_hours": 0.14, "longest_run": "Our DFT code, revPBE single point (6 atoms, 2,400 k-points, spin-polarised): 11 s on 4 vCPUs (AMD EPYC)"}, {"method": "RPBE", "program": "our DFT code", "values": {"formation energy": -0.171}, "magnetic_order": "antiferromagnetic", "vCPU_hours": 0.16, "longest_run": "Our DFT code, RPBE single point (6 atoms, 2,400 k-points, spin-polarised): 11 s on 4 vCPUs (AMD EPYC)"}], "GGAs with dispersion forces": [{"method": "BEEF-vdW", "program": "VASP 6.6.1", "values": {"formation energy": -0.246}, "magnetic_order": "antiferromagnetic", "notes_on_the_results": {"notes": ["Its formation energy is from hcp Gd (space group P6_3/mmc, antiferromagnetic in BEEF-vdW, unlike the real metal) and graphite (space group P6_3/mmc)."]}}, {"method": "optB86b-vdW", "program": "VASP 6.6.1", "values": {"formation energy": -0.287}, "magnetic_order": "antiferromagnetic", "notes_on_the_results": {"notes": ["Its formation energy is from hcp Gd (space group P6_3/mmc, antiferromagnetic in optB86b-vdW, unlike the real metal) and graphite (space group P6_3/mmc)."]}}, {"method": "optB88-vdW", "program": "VASP 6.6.1", "values": {"formation energy": -0.328}, "magnetic_order": "antiferromagnetic", "notes_on_the_results": {"notes": ["Its formation energy is from hcp Gd (space group P6_3/mmc, antiferromagnetic in optB88-vdW, unlike the real metal) and graphite (space group P6_3/mmc)."]}}, {"method": "PBE+D3", "program": "our DFT code", "values": {"formation energy": -0.211}, "magnetic_order": "antiferromagnetic", "vCPU_hours": 0.16, "longest_run": "Our DFT code, PBE+D3 relaxation (3 atoms, 5,488 k-points, spin-polarised, 6 steps): 12 s on 16 vCPUs (Intel Xeon)", "notes_on_the_results": {"notes": ["Its formation energy is from hcp Gd (space group P6_3/mmc, antiferromagnetic in PBE+D3, unlike the real metal) and graphite (space group P6_3/mmc)."]}}, {"method": "rev-vdW-DF2", "program": "VASP 6.6.1", "values": {"formation energy": -0.278}, "magnetic_order": "antiferromagnetic", "notes_on_the_results": {"notes": ["Its formation energy is from hcp Gd (space group P6_3/mmc, antiferromagnetic in rev-vdW-DF2, unlike the real metal) and graphite (space group P6_3/mmc)."]}}, {"method": "revPBE+D3", "program": "our DFT code", "values": {"formation energy": -0.223}, "magnetic_order": "antiferromagnetic", "vCPU_hours": 0.14, "longest_run": "Our DFT code, revPBE+D3 single point (6 atoms, 2,744 k-points, spin-polarised): 11 s on 4 vCPUs (AMD EPYC)", "notes_on_the_results": {"notes": ["Its formation energy is from hcp Gd (space group P6_3/mmc, antiferromagnetic in revPBE+D3, unlike the real metal) and graphite (space group P6_3/mmc)."]}}, {"method": "rVV10", "program": "VASP 6.6.1", "values": {"formation energy": -0.266}, "magnetic_order": "antiferromagnetic", "notes_on_the_results": {"notes": ["Its formation energy is from hcp Gd (space group P6_3/mmc, antiferromagnetic in rVV10, unlike the real metal) and graphite (space group P6_3/mmc)."]}}, {"method": "vdW-DF-cx", "program": "VASP 6.6.1", "values": {"formation energy": -0.278}, "magnetic_order": "antiferromagnetic", "notes_on_the_results": {"notes": ["Its formation energy is from hcp Gd (space group P6_3/mmc, antiferromagnetic in vdW-DF-cx, unlike the real metal) and graphite (space group P6_3/mmc)."]}}, {"method": "vdW-DF2", "program": "VASP 6.6.1", "values": {"formation energy": -0.385}, "magnetic_order": "antiferromagnetic", "notes_on_the_results": {"notes": ["Its formation energy is from hcp Gd (space group P6_3/mmc, antiferromagnetic in vdW-DF2, unlike the real metal) and graphite (space group P6_3/mmc)."]}}, {"method": "vdW-DF3-opt2", "program": "VASP 6.6.1", "values": {"formation energy": -0.275}, "magnetic_order": "antiferromagnetic", "notes_on_the_results": {"notes": ["Its formation energy is from hcp Gd (space group P6_3/mmc, antiferromagnetic in vdW-DF3-opt2, unlike the real metal) and graphite (space group P6_3/mmc)."]}}, {"method": "BEEF-vdW, with its ensemble's spread", "program": "VASP 6.6.1", "relaxed_again_from": "r²SCAN", "magnetic_order_of_its_ground_state": "antiferromagnetic", "uncertainty_of_the_calculation": {"formation energy": 0.14}, "values": {"formation energy": -0.247}}], "meta-GGAs": [{"method": "LAK", "program": "VASP 6.6.1", "values": {"formation energy": -0.191}, "magnetic_order": "antiferromagnetic"}, {"method": "r²SCAN", "program": "our DFT code", "values": {"formation energy": -0.309, "cohesive energy": 6.73}, "magnetic_order": "antiferromagnetic", "vCPU_hours": 0.31, "longest_run": "Our DFT code, r²SCAN relaxation (3 atoms, 5,488 k-points, spin-polarised, 5 steps): 33 s on 4 vCPUs (Intel Xeon 6975P-C)"}, {"method": "r²SCAN", "program": "VASP 6.6.1", "values": {"formation energy": -0.307, "cohesive energy": 6.72}, "magnetic_order": "antiferromagnetic"}, {"method": "r²SCAN", "program": "ABINIT 10.8.3", "values": {"formation energy": -0.27}, "magnetic_order": "antiferromagnetic"}, {"method": "r²SCAN+D3", "program": "our DFT code", "values": {"formation energy": -0.318}, "magnetic_order": "antiferromagnetic", "vCPU_hours": 0.18, "longest_run": "Our DFT code, r²SCAN+D3 single point (12 atoms, 216 k-points, spin-polarised, light settings): 10 s on 4 vCPUs (AMD EPYC)"}, {"method": "r²SCAN+D4", "program": "our DFT code", "values": {"formation energy": -0.32}, "magnetic_order": "antiferromagnetic", "vCPU_hours": 0.18, "longest_run": "Our DFT code, r²SCAN+D4 single point (12 atoms, 216 k-points, spin-polarised, light settings): 11 s on 4 vCPUs (AMD EPYC)"}, {"method": "r²SCAN+rVV10", "program": "our DFT code", "values": {"formation energy": -0.331, "cohesive energy": 6.9}, "magnetic_order": "antiferromagnetic", "vCPU_hours": 0.28, "longest_run": "Our DFT code, r²SCAN+rVV10 relaxation (6 atoms, 2,744 k-points, spin-polarised, 4 steps): 12 s on 16 vCPUs (AMD EPYC)"}], "hybrid functionals": [{"method": "B3LYP", "program": "our DFT code", "values": {"formation energy": -0.287}, "magnetic_order": "antiferromagnetic, undecided", "vCPU_hours": 5.7, "longest_run": "Our DFT code, B3LYP relaxation (6 atoms, 432 k-points, spin-polarised, 6 steps): 9.4 min on 16 vCPUs (Intel Xeon)"}, {"method": "HSE06", "program": "our DFT code", "values": {"formation energy": -0.182}, "magnetic_order": "antiferromagnetic, undecided", "vCPU_hours": 3.8, "longest_run": "Our DFT code, HSE06 relaxation (6 atoms, 432 k-points, spin-polarised, 5 steps): 4.8 min on 16 vCPUs (AMD EPYC)"}, {"method": "HSE06+D3", "program": "our DFT code", "values": {"formation energy": -0.221}, "magnetic_order": "antiferromagnetic, undecided", "vCPU_hours": 3.9, "longest_run": "Our DFT code, HSE06+D3 relaxation (6 atoms, 432 k-points, spin-polarised, 5 steps): 5.2 min on 16 vCPUs (AMD EPYC)"}, {"method": "HSEsol", "program": "our DFT code", "values": {"formation energy": -0.195}, "magnetic_order": "antiferromagnetic, undecided", "vCPU_hours": 3.9, "longest_run": "Our DFT code, HSEsol relaxation (6 atoms, 432 k-points, spin-polarised, 5 steps): 4.7 min on 16 vCPUs (AMD EPYC)"}, {"method": "PBE0", "program": "our DFT code", "values": {"formation energy": -0.175}, "magnetic_order": "antiferromagnetic, undecided", "vCPU_hours": 5.5, "longest_run": "Our DFT code, PBE0 relaxation (6 atoms, 432 k-points, spin-polarised, 5 steps): 8.9 min on 16 vCPUs (Intel Xeon)"}, {"method": "r²SCAN0", "program": "our DFT code", "values": {"formation energy": -0.252}, "magnetic_order": "antiferromagnetic, undecided", "vCPU_hours": 4.4, "longest_run": "Our DFT code, r²SCAN0 relaxation (6 atoms, 432 k-points, spin-polarised, 5 steps): 4.8 min on 16 vCPUs (AMD EPYC)", "notes_on_the_results": {"notes": ["Its formation energy is from hcp Gd (space group P6_3/mmc, antiferromagnetic in the lowest state that our search found in r²SCAN0, unlike the real metal) and graphite (space group P6_3/mmc)."]}}, {"method": "r²SCANh", "program": "our DFT code", "values": {"formation energy": -0.284}, "magnetic_order": "antiferromagnetic, undecided", "vCPU_hours": 3.8, "longest_run": "Our DFT code, r²SCANh relaxation (6 atoms, 432 k-points, spin-polarised, 5 steps): 5.6 min on 16 vCPUs (AMD EPYC)"}], "the RPA": [{"method": "RPA", "program": "VASP 6.6.1", "structure_from": "r²SCAN", "magnetic_order_of_its_ground_state": "antiferromagnetic", "uncertainty_of_the_calculation": {"formation energy": 0.05}, "notes": ["In our two tests on magnetic alloys the RPA was no surer than r²SCAN.", "The RPA's orbitals, r²SCAN's and not PBEsol's, were chosen here partly because they matched measured energies and volumes slightly better, in tests that may have included this crystal."], "values": {"formation energy": -0.32}}]}, "without_a_value": [{"methods": ["AM05 in VASP"], "why": "It ran, and gave no value of this that we count. Its report says: Elemental C couldn't be calculated in AM05, so there is no formation energy."}, {"methods": ["SCAN in VASP"], "why": "Our set-up doesn't run it."}, {"methods": ["revTPSS in VASP"], "why": "Our set-up doesn't run it."}, {"methods": ["MS2 in VASP"], "why": "Our set-up doesn't run it."}, {"methods": ["r²SCAN-L in VASP"], "why": "Our set-up doesn't run it."}, {"methods": ["OFR2 in VASP"], "why": "Our set-up doesn't run it."}, {"methods": ["AFQMC on cohesion, on r²SCAN in our DFT code"], "why": "Our set-up doesn't run it: AFQMC isn't set up for Gd, for want of an atomic dataset with which its Hartree–Fock and RPA parts are known to be sound."}, {"methods": ["diffusion Monte Carlo on cohesion, on r²SCAN in our DFT code"], "why": "Our set-up doesn't run it: This tool has no energy for a free atom of Gd."}]}